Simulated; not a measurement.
{"formula": "Rh2CuSn", "space_group": "Fm-3m", "property": "relaxed structure and ground state", "method": {"name": "LAK", "program": "VASP 6.6.1", "in_general": "The crystal is relaxed with density functional theory in VASP, a plane-wave PAW code, using LAK, a meta-GGA functional, with spin. DFT starts from a learned potential's guess (PET-MAD or PET-OMat) where that lies near the starting structure, and from the starting structure too where the guess goes far. A few collinear magnetic orders are tried wherever a moment survives, and the relaxation keeps the starting symmetry unless such an order lowers it. All this is at 0 K, for perfectly ordered crystals, without zero-point energy, spin–orbit coupling, a Hubbard U or long-range dispersion forces. VASP gives the energies, forces and stresses, and our own optimiser moves the atoms and the cell, with the stress corrected for the finite cutoff."}, "structure": {"cell": {"a": 6.27}, "sites": [["Rh", "8c", 0.25, 0.25, 0.25], ["Cu", "4a", 0, 0, 0], ["Sn", "4b", 0.5, 0.5, 0.5]], "relaxed_in": "LAK", "starting_structure": "a measured one from the Crystallography Open Database", "before_relaxation": {"space_group": "Fm-3m", "cell": {"a": 6.146}, "sites": [["Rh", "8c", 0.25, 0.25, 0.25], ["Cu", "4a", 0, 0, 0], ["Sn", "4b", 0.5, 0.5, 0.5]]}}, "values": {"volume_Å3_per_atom": 15.41, "density_g_per_cm3": 10.46, "formation_energy_eV_per_atom": -0.332, "band_gap_eV": 0.0, "magnetic_order": "none"}, "measured": ["Measured at an unlisted temperature: a = 6.146 Å (Suits, Solid State Communications 18, 423, 1976; COD 1525353). The relaxed volume is 6.2% larger."], "notes_on_the_results": {"notes": ["Relaxed Rh₂CuSn: space group Fm-3m, 4 atoms in the primitive cell, 15.41 Å³ per atom, 10.46 g/cm³", "Neighbours: Rh has 4 Cu at 2.71 Å, 4 Sn at 2.71 Å and 6 Rh at 3.13 Å. Cu has 8 Rh at 2.71 Å and 6 Sn at 3.13 Å. Sn has 8 Rh at 2.71 Å and 6 Cu at 3.13 Å.", "Formation energy: −0.332 eV per atom, from fcc Rh (space group Fm-3m), fcc Cu (space group Fm-3m) and grey Sn (space group Fd-3m).", "Magnetism: no moments. No lower state came from starting with parallel spins.", "Band gap (LAK): none, so it is a metal. The density of states at the Fermi level, averaged over about 0.1 eV, is 0.42 per eV per atom."]}, "run_times": {"this_calculation": ["VASP, LAK single point, 3 runs (4 atoms, light settings): from 50 s (5×5×5 k-mesh, spin-polarised) to 97 s (7×7×7 k-mesh, spin-polarised) on 4 vCPUs (AMD EPYC), summing to 3.3 min.", "The learned potential PET-OMat, finite-difference Hessian to precondition DFT's relaxation, 2 runs (4 atoms): 7 to 8 s each on 4 vCPUs (Intel Xeon).", "VASP, LAK relaxation (4 atoms, 7×7×7 k-mesh, 4 steps): 3.2 min on 4 vCPUs (AMD EPYC).", "VASP, LAK relaxation (4 atoms, 12×12×12 k-mesh, 3 steps): 2.5 min on 16 vCPUs (Intel Xeon).", "VASP, LAK single point with band energies (4 atoms, 9×9×9 k-mesh, bands at 72 k-points): 2.8 min on 4 vCPUs (AMD EPYC).", "Together these used 78 vCPU-minutes."]}}